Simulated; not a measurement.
{"capacitor": "A film of polar (Pca2₁) Hf₀.₅Zr₀.₅O₂ (001), 8 cation planes thick, at the polar bulk's lattice, between Mo(110) electrodes, with V in place of all the outermost cations and 1/2 O added for each outermost cation at the top face", "model": "It's a periodic stack at 0 K, which starts as one domain with abrupt, coherent interfaces, though the search may move their outermost anions. One slab of the electrode joins the film's top to the next image's bottom, which shorts the capacitor. The cell's area is 79.2 Å², each plane has 6 of the film's cations, and the electrodes are strained onto it. The alloy is one ordered arrangement, with the same composition in every layer, so its gap can differ from a random alloy's. Unless a change is named, the film starts stoichiometric, with each face ending in half of a plane of O, one for each outermost cation. Polarisation is counted from the cubic fluorite's, with every O kept between its two planes of cations.", "method": "Plane-wave PAW DFT in VASP 6.6.1 at 520 eV, with 2 irreducible k-points, Gaussian smearing of 0.15 eV and no spin. For each face the learned potential PET-MAD proposed structures, from a basin-hopping search of the registry and the outermost atoms' places, at one orientation of the electrode. Where it found several low ones, they were ranked by three DFT steps each, in a film of 6 cation planes whose middle was held as in the bulk. The whole stack's atoms and its third cell vector were then relaxed in r²SCAN+rVV10, with PET-MAD proposing the steps. Every other method is a single point on that structure. A barrier is the distance from the Fermi level to the film's band edge, extrapolated to its outermost cations along the straight line of the electrostatic potential at its middle's atoms, whose slope is the field. In a polar (001) fluorite that line is fitted with a tail from each face, which falls to 31% a plane, so its field is the one that the middle would have without the faces' distortions. r²SCAN+rVV10's edges are those of a crystal that repeats the film's middle, on a Γ-centred mesh and without spin–orbit coupling. Each other method's edges are those, moved by its difference from r²SCAN+rVV10 in the bulk. r²SCAN+rVV10, PBEsol, LDA and RPBE, whose gaps are too small, are each self-consistent in the whole stack. The values with HSE06's edges keep r²SCAN+rVV10's potential and Fermi level in the stack. The polarisation is the Berry phase of the crystal that repeats the middle, and the displacement field adds the electrons' response to the film's field, by PBEsol's optical permittivity. A layer's offset is null where it lacks a fifth or more of the bulk's anions. A contact is a pair within 1.2 times the sum of its covalent radii, and isn't a bond where anions lie between two metals.", "known_errors": "These ideal interfaces miss our marks against measured ones, which are rough, oxidised and full of defects. Our 52 barriers with HSE06's edges are a mean of 0.6 eV (28%) off, counting three that we couldn't calculate as wholly wrong, and their changes between electrodes 0.47 eV (94%), with 71% of signs right. In GaN the Fermi level always came out too near the valence band, by up to 1.2 eV. In our own tests, HSE06 in the whole stack differed from its edges alone by a mean of 0.15 eV, and by up to 0.7 (25%). An electrode twice as thick moved two stacks' barriers by up to 0.07 eV (3%), and Quantum ESPRESSO matched VASP's PBEsol barriers to a mean of 0.01 eV (under 1%). The barriers' changes on switching also miss our mark. Eight are a mean of 0.7 eV (130%) from measured ones, which is worse than guessing no change. SrRuO₃'s screening length on BaTiO₃ is 2.1 and 3.4 times two measured ones. An electrode twice as thick moved two stacks' changes by 0.05 eV (14 and 10%). The four built-in voltages that we checked against measurements were a mean of 1.3 V (about 190%) off, and two had the wrong sign. These energies have no measured values to be checked against. Faces of nearly the same energy can have very different barriers, and the search can miss a lower one. Between HfO₂, Hf₀.₅Zr₀.₅O₂ and ZrO₂ on one electrode, beyond the usual shift between those films, 30% of the barriers differed by over 0.25 eV (14% of their mean), and the worst by 2.5 eV, which can reverse the change on switching. So such a difference may come from the face that was found, and not from the film or electrode.", "numerical_checks": {"polarised_upwards": "The relaxation took 8 DFT points, and left a largest force of 0.026 eV/Å. With the faces' tails fitted, r²SCAN+rVV10's voltage across the film, as the top's barrier less the bottom's, is 0.63 V, where a plain line gives 0.37. A single point with spin ended with moments of up to 1.49 µB, on V, and an energy 1.781 eV a cell lower. A finer k-mesh moves PBEsol's barriers by up to 0.013 eV (0.3% of its gap), and the voltage across the film from 0.578 to 0.567 V (by 2%). Spin moves r²SCAN+rVV10's barriers by up to 0.429 eV (9.3% of its gap), and the voltage across the film from 0.626 to 1.043 V (by 67%).", "polarised_downwards": "The relaxation took 7 DFT points, and left a largest force of 0.022 eV/Å. With the faces' tails fitted, r²SCAN+rVV10's voltage across the film, as the top's barrier less the bottom's, is 0.73 V, where a plain line gives 0.56. A single point with spin ended with moments of up to 1.46 µB, on V, and an energy 1.581 eV a cell lower. A finer k-mesh moves PBEsol's barriers by up to 0.014 eV (0.4% of its gap), and the voltage across the film from 0.684 to 0.660 V (by 3%). Spin moves r²SCAN+rVV10's barriers by up to 0.498 eV (10.8% of its gap), and the voltage across the film from 0.729 to 1.231 V (by 69%)."}, "doubts": ["Some of these results are doubtful; see the notes after them."], "the_film's_bulk": {"lattice": "stress-free", "atoms_in_its_cell": 12, "that_cell's_r²SCAN+rVV10_edges_A": [5.245, 5.035, 5.057], "angles_deg": [90.0, 90.0, 90.0], "gaps_eV": {"r²SCAN+rVV10": 4.59, "PBEsol": 4.03, "LDA": 3.97, "RPBE": 4.14, "TASK": 5.33, "HSE06": 5.75}, "the_polar_phase's_r²SCAN+rVV10_polarisation_across_the_film_uC_per_cm2": 54.7, "its_PBEsol_optical_permittivity": 5.22}, "the_electrodes": {"crystal": "bcc Mo", "face": "Mo(110)", "r²SCAN+rVV10_bulk_a_b_c_A": [3.14, 3.14, 3.14], "principal_strains_to_fit_the_film_percent": [2.6, 0.7], "atomic_planes": 5, "atoms_in_its_first_plane": {"Mo": 11}}, "on_switching": {"about": "Each polarity has its own lowest interfaces, so these include any change in their bonding or registry, which a real electrode may not follow. The effective screening length is ε₀ times the barrier's change over the displacement field's, and is negative where that bonding outweighs the imperfect screening.", "the_bottom_electrode": {"electron_barrier_with_the_polarisation_pointing_away_less_towards_it_eV": {"r²SCAN+rVV10": 0.22, "PBEsol": 0.2, "LDA": 0.2, "RPBE": 0.21, "the_methods_agree_in_sign": "yes", "PBEsol_on_a_finer_k-mesh": 0.2, "r²SCAN+rVV10_with_spin": 0.23}, "r²SCAN+rVV10_effective_screening_length_A": 0.018}, "the_top_electrode": {"electron_barrier_with_the_polarisation_pointing_away_less_towards_it_eV": {"r²SCAN+rVV10": -0.11, "PBEsol": -0.09, "LDA": -0.08, "RPBE": -0.11, "the_methods_agree_in_sign": "yes", "PBEsol_on_a_finer_k-mesh": -0.1, "r²SCAN+rVV10_with_spin": -0.05}, "r²SCAN+rVV10_effective_screening_length_A": -0.009}, "built-in_voltage_as_the_top's_electron_barrier_less_the_bottom's_interpolated_to_no_displacement_field_V": {"r²SCAN+rVV10": 0.69, "PBEsol": 0.64, "LDA": 0.68, "RPBE": 0.64, "the_methods_agree_in_sign": "yes"}, "mean_of_the_two_electron_barriers_upwards_less_downwards_eV": {"r²SCAN+rVV10": 0.17, "PBEsol": 0.15, "LDA": 0.14, "RPBE": 0.16, "the_methods_agree_in_sign": "yes"}, "energy_polarised_upwards_less_downwards_J_per_m2": {"r²SCAN+rVV10": -0.82, "PBEsol": -0.73, "LDA": -0.81, "RPBE": -0.51, "the_methods_agree_in_sign": "yes", "PBEsol_on_a_finer_k-mesh": -0.73, "r²SCAN+rVV10_with_spin": -0.86}, "r²SCAN+rVV10_voltage_on_the_top_electrode_that_would_make_both_equally_stable_to_first_order_V": 0.76}, "what_the_change_does": {"about": "These are against the same capacitor with no change. The changed face was searched afresh, so they include any change in its reconstruction or registry, which can outweigh a small change's own effect.", "without_the_change": "It stays polar, with 98% of the bulk's polarisation across its middle.", "polarised_upwards": {"outcome": "It stays polar, with 109% of the bulk's polarisation across its middle.", "shift_of_the_top's_electron_barrier_eV": {"r²SCAN+rVV10": 0.82, "PBEsol": 0.73, "LDA": 0.77, "RPBE": 0.76, "the_methods_agree_in_sign": "yes"}}, "polarised_downwards": {"outcome": "It stays polar, with 88% of the bulk's polarisation across its middle.", "shift_of_the_top's_electron_barrier_eV": {"the_methods_agree_in_sign": "yes"}}}, "polarised_upwards": {"outcome": "It stays polar, with 109% of the bulk's polarisation across its middle.", "between_the_outermost_cation_planes_A": 17.37, "barriers_at_the_bottom_and_top_eV": {"HSE06's edges on r²SCAN+rVV10's line-up": {"for_electrons": [2.1, 2.73], "for_holes": [3.68, 3.05]}, "r²SCAN+rVV10": {"for_electrons": [1.68, 2.31], "for_holes": [2.94, 2.32]}, "PBEsol": {"for_electrons": [1.42, 1.99], "for_holes": [2.64, 2.06]}, "LDA": {"for_electrons": [1.37, 1.97], "for_holes": [2.64, 2.03]}, "RPBE": {"for_electrons": [1.49, 2.08], "for_holes": [2.68, 2.09]}, "PBEsol_on_a_finer_k-mesh": {"for_electrons": [1.43, 2.0], "for_holes": [2.63, 2.06]}, "r²SCAN+rVV10_with_spin": {"for_electrons": [1.69, 2.74], "for_holes": [2.93, 1.89]}}, "upward_field_in_the_film_MV_per_cm": {"r²SCAN+rVV10": 3.6, "PBEsol": 3.3, "LDA": 3.5, "RPBE": 3.4}, "r²SCAN+rVV10_in_the_middle": {"upward_polarisation_of_its_structure_at_no_field_uC_per_cm2": 59.9, "upward_displacement_field_uC_per_cm2": 61.6, "strain_across_the_film_percent": -0.3}, "r²SCAN+rVV10_cation_planes_from_the_bottom": {"height_A": [0.0, 2.5, 5.04, 7.56, 10.09, 12.61, 15.11, 17.37], "cations'_offset_above_their_layer's_anions_A": [null, 0.3, 0.31, 0.31, 0.32, 0.32, 0.34, 0.22], "that_offset_in_the_bulk_A": [0.29, 0.29, 0.29, 0.29, 0.29, 0.29, 0.29, 0.29], "states_at_the_Fermi_level_per_eV_and_cation": [0.078, 0.0039, 0.0002, 2.7e-05, 0.00016, 0.0023, 0.043, 2.0], "cations'_mean_Bader_charge_e": [2.46, 2.67, 2.67, 2.67, 2.67, 2.67, 2.66, 1.86]}, "r²SCAN+rVV10_interfaces": {"bottom": {"outermost_cations_to_the_electrode's_first_plane_A": 2.81, "that_plane's_buckling_A": 0.27, "outermost_non-metals'_heights_beyond_those_cations_A": {"O": [1.17, 1.2, 1.24, 1.36, 1.37, 1.49]}, "contacts_from_the_film_to_the_electrode": [{"pair": "O–Mo", "per_nm2": 18.9, "shortest_and_mean_A": [2.06, 2.18]}, {"pair": "Zr–Mo", "per_nm2": 13.9, "shortest_and_mean_A": [2.95, 3.43]}, {"pair": "Hf–Mo", "per_nm2": 12.6, "shortest_and_mean_A": [2.95, 3.43]}], "Bader_charge_of_the_electrode's_nearer_half_e_per_nm2": 3.17, "outermost_non-metals'_mean_Bader_charges_e": {"O": -1.24}, "search": "PET-MAD relaxed 192 structures, and DFT tried 4. In J/m² over the chosen one they had 0.00, 0.04, 0.14, 0.15 in r²SCAN+rVV10, roughly, and 0.00, 0.05, 0.10, 0.11 on PET-MAD."}, "top": {"outermost_cations_to_the_electrode's_first_plane_A": 2.44, "that_plane's_buckling_A": 0.29, "outermost_non-metals'_heights_beyond_those_cations_A": {"O": [0.35, 0.37, 0.37, 0.6, 0.75, 0.94, 1.02, 1.3, 1.31]}, "contacts_from_the_film_to_the_electrode": [{"pair": "O–Mo", "per_nm2": 22.7, "shortest_and_mean_A": [2.04, 2.15]}, {"pair": "V–Mo", "per_nm2": 22.7, "shortest_and_mean_A": [2.61, 3.01]}], "the_film_is_reconstructed_here": "Its atoms under the outermost cations lie up to 0.5 Å from the bulk's sites.", "Bader_charge_of_the_electrode's_nearer_half_e_per_nm2": 5.14, "outermost_non-metals'_mean_Bader_charges_e": {"O": -1.12}, "search": "PET-MAD relaxed 192 structures, and DFT tried 4. In J/m² over the chosen one they had 0.00, 0.05, 0.02, 0.06 in r²SCAN+rVV10, roughly, and 0.00, 0.08, 0.09, 0.12 on PET-MAD."}}, "r²SCAN+rVV10_structure": {"formula": "O99Hf21Zr21V6Mo55", "cell_A": [[5.245, 0.0, 0.0], [0.005, 15.105, 0.0], [-1.39, -7.032, 31.317]], "only_these_atoms_are_printed": "those from 0.7 Å inside the outermost cations' planes to 3.7 Å outside", "atoms_x_y_z_A": "Mo 3.41 13.17 -2.96; Mo 0.67 14.70 -2.94; Mo 2.12 6.35 -2.91; Mo 4.93 5.02 -2.86; Mo 3.88 10.62 -2.86; Mo 2.44 3.54 -2.75; Mo 0.97 11.89 -2.75; Mo 1.54 9.35 -2.74; Mo 3.00 0.80 -2.72; Mo 4.36 7.68 -2.70; Mo 5.21 2.12 -2.69; O 1.34 4.99 -1.49; O 3.39 9.19 -1.37; O 4.15 3.71 -1.36; O 0.72 13.47 -1.24; O 3.31 14.32 -1.20; O 0.65 8.35 -1.17; Hf 5.06 14.99 -0.05; Zr 2.44 7.66 -0.03; Zr 2.42 12.72 -0.03; Hf 5.07 10.01 -0.01; Zr 2.57 2.55 0.03; Hf 5.12 5.00 0.09; O 0.78 1.60 0.59; O 3.40 5.98 0.65; O 3.40 11.03 0.67; V 0.11 2.55 17.22; V 0.07 12.66 17.35; V 2.70 10.15 17.38; V 2.98 5.10 17.42; V 2.91 15.00 17.43; V 0.38 7.65 17.45; O 1.55 11.57 17.73; O 4.15 11.25 17.74; O 1.87 6.51 17.75; O 4.50 6.14 17.97; O 4.07 1.52 18.13; O 1.47 0.77 18.32; O 4.44 14.11 18.39; O 0.75 3.51 18.67; O 5.24 9.04 18.69; Mo 4.66 4.87 19.68; Mo 4.00 10.36 19.70; Mo 1.33 11.85 19.74; Mo 2.03 6.38 19.78; Mo 0.74 14.46 19.79; Mo 1.72 9.09 19.83; Mo 2.46 3.64 19.85; Mo 2.94 0.86 19.85; Mo 4.43 7.58 19.87; Mo 3.55 13.09 19.93; Mo 5.24 2.10 19.96"}}, "polarised_downwards": {"outcome": "It stays polar, with 88% of the bulk's polarisation across its middle.", "between_the_outermost_cation_planes_A": 17.69, "barriers_at_the_bottom_and_top_eV": {"HSE06's edges on r²SCAN+rVV10's line-up": {"for_electrons": [1.89, 2.62], "for_holes": [3.9, 3.17]}, "r²SCAN+rVV10": {"for_electrons": [1.46, 2.19], "for_holes": [3.16, 2.43]}, "PBEsol": {"for_electrons": [1.22, 1.9], "for_holes": [2.84, 2.16]}, "LDA": {"for_electrons": [1.16, 1.89], "for_holes": [2.84, 2.11]}, "RPBE": {"for_electrons": [1.29, 1.97], "for_holes": [2.88, 2.2]}, "PBEsol_on_a_finer_k-mesh": {"for_electrons": [1.23, 1.89], "for_holes": [2.83, 2.17]}, "r²SCAN+rVV10_with_spin": {"for_electrons": [1.46, 2.69], "for_holes": [3.16, 1.93]}}, "upward_field_in_the_film_MV_per_cm": {"r²SCAN+rVV10": 4.1, "PBEsol": 3.9, "LDA": 4.1, "RPBE": 3.9}, "r²SCAN+rVV10_in_the_middle": {"upward_polarisation_of_its_structure_at_no_field_uC_per_cm2": -48.2, "upward_displacement_field_uC_per_cm2": -46.2, "strain_across_the_film_percent": 0.1}, "r²SCAN+rVV10_cation_planes_from_the_bottom": {"height_A": [0.0, 2.49, 5.02, 7.55, 10.08, 12.62, 15.14, 17.69], "cations'_offset_above_their_layer's_anions_A": [null, -0.26, -0.27, -0.26, -0.26, -0.25, -0.24, -0.16], "that_offset_in_the_bulk_A": [-0.29, -0.29, -0.29, -0.29, -0.29, -0.29, -0.29, -0.29], "states_at_the_Fermi_level_per_eV_and_cation": [0.16, 0.0075, 0.00059, 5.3e-05, 0.00012, 0.0023, 0.046, 2.2], "nearest_phase_of_each_pair_of_neighbouring_layers": ["polar downwards", "polar downwards", "polar downwards", "polar downwards", "polar downwards", "polar downwards", "polar downwards, but distorted"], "cations'_mean_Bader_charge_e": [2.29, 2.66, 2.67, 2.67, 2.67, 2.67, 2.66, 2.01]}, "r²SCAN+rVV10_interfaces": {"bottom": {"outermost_cations_to_the_electrode's_first_plane_A": 2.58, "that_plane's_buckling_A": 0.3, "outermost_non-metals'_heights_beyond_those_cations_A": {"O": [0.31, 0.38, 0.5, 0.87, 0.87, 1.11]}, "contacts_from_the_film_to_the_electrode": [{"pair": "O–Mo", "per_nm2": 11.4, "shortest_and_mean_A": [2.09, 2.17]}, {"pair": "Hf–Mo", "per_nm2": 13.9, "shortest_and_mean_A": [2.79, 3.28]}, {"pair": "Zr–Mo", "per_nm2": 13.9, "shortest_and_mean_A": [2.81, 3.19]}], "the_film_is_reconstructed_here": "Its atoms under the outermost cations lie up to 0.9 Å from the bulk's sites.", "Bader_charge_of_the_electrode's_nearer_half_e_per_nm2": 0.47, "outermost_non-metals'_mean_Bader_charges_e": {"O": -1.26}, "search": "PET-MAD relaxed 192 structures, and DFT tried 4. In J/m² over the chosen one they had 0.17, 0.00, 0.04, 0.03 in r²SCAN+rVV10, roughly, and -0.03, 0.00, 0.01, 0.01 on PET-MAD."}, "top": {"outermost_cations_to_the_electrode's_first_plane_A": 2.72, "that_plane's_buckling_A": 0.24, "outermost_non-metals'_heights_beyond_those_cations_A": {"O": [0.75, 0.91, 1.02, 1.35, 1.39, 1.4, 1.45, 1.55, 1.55]}, "contacts_from_the_film_to_the_electrode": [{"pair": "O–Mo", "per_nm2": 29.0, "shortest_and_mean_A": [2.03, 2.15]}, {"pair": "V–Mo", "per_nm2": 20.2, "shortest_and_mean_A": [2.73, 3.25]}], "the_film_is_reconstructed_here": "Its atoms under the outermost cations lie up to 0.7 Å from the bulk's sites.", "Bader_charge_of_the_electrode's_nearer_half_e_per_nm2": 6.82, "outermost_non-metals'_mean_Bader_charges_e": {"O": -1.11}, "search": "PET-MAD relaxed 192 structures, and DFT tried 4. In J/m² over the chosen one they had 0.00, 0.11, 0.08, 0.13 in r²SCAN+rVV10, roughly, and 0.00, 0.06, 0.09, 0.17 on PET-MAD."}}, "r²SCAN+rVV10_structure": {"formula": "O99V6Hf21Zr21Mo55", "cell_A": [[5.245, 0.0, 0.0], [0.005, 15.105, 0.0], [1.961, 3.96, 31.687]], "only_these_atoms_are_printed": "those from 0.7 Å inside the outermost cations' planes to 3.7 Å outside", "atoms_x_y_z_A": "Mo 2.81 0.68 -2.74; Mo 5.22 2.07 -2.72; Mo 0.91 11.68 -2.61; Mo 1.24 8.91 -2.61; Mo 1.56 6.20 -2.60; Mo 3.95 7.54 -2.58; Mo 3.83 10.31 -2.58; Mo 2.20 3.41 -2.58; Mo 4.56 4.90 -2.50; Mo 0.53 14.39 -2.47; Mo 3.22 12.95 -2.44; O 4.08 1.17 -1.11; O 3.80 8.90 -0.87; O 3.60 3.75 -0.87; O 1.16 9.03 -0.50; O 0.65 14.41 -0.38; O 3.23 13.28 -0.31; Zr 2.49 10.42 -0.11; Zr 2.47 5.28 -0.10; Hf 5.18 7.55 -0.08; Hf 5.13 12.59 -0.01; Zr 2.54 0.05 0.06; Hf 5.02 2.62 0.24; O 2.17 14.08 17.14; V 0.57 9.76 17.35; V 3.16 2.89 17.60; V 0.70 15.10 17.72; V 3.47 12.93 17.78; V 3.19 7.40 17.79; V 0.65 5.06 17.87; O 1.86 6.35 18.44; O 4.44 6.11 18.59; O 2.10 1.66 18.71; O 4.65 0.41 19.03; O 0.27 10.03 19.08; O 2.63 11.50 19.09; O 4.89 12.82 19.14; O 3.04 8.62 19.23; O 4.01 3.13 19.23; Mo 2.61 0.37 20.26; Mo 2.20 3.18 20.32; Mo 4.70 4.72 20.36; Mo 0.90 11.54 20.40; Mo 4.28 7.33 20.40; Mo 3.69 10.13 20.42; Mo 0.42 14.28 20.44; Mo 5.16 1.88 20.45; Mo 1.74 5.91 20.47; Mo 3.23 12.86 20.49; Mo 1.19 8.65 20.49"}}, "notes_on_the_results": {"doubts": ["With the film polarised upwards, spin moves r²SCAN+rVV10's barriers by up to 0.429 eV (9.3% of its gap), and the voltage across the film from 0.626 to 1.043 V (by 67%).", "With the film polarised downwards, spin moves r²SCAN+rVV10's barriers by up to 0.498 eV (10.8% of its gap), and the voltage across the film from 0.729 to 1.231 V (by 69%)."]}, "run_times": ["r²SCAN+rVV10 relaxation of the film's bulk crystal in VASP (12 atoms): 974 s on 32 vCPUs (AMD EPYC).", "r²SCAN+rVV10, PBEsol, LDA, RPBE, TASK band edges of the film's bulk crystal in VASP (12 atoms): 110 s on 32 vCPUs (AMD EPYC).", "HSE06 band edges of the film's bulk crystal in VASP (12 atoms): 2,856 s on 32 vCPUs (AMD EPYC).", "r²SCAN+rVV10 Berry phases and PBEsol optical permittivity of the film's bulk crystal in VASP (12 atoms): 1,084 s on 32 vCPUs (AMD EPYC).", "r²SCAN+rVV10 relaxation of an electrode's bulk crystal in VASP (2 atoms): 164 s on 16 vCPUs (AMD EPYC).", "search for an interface's structure with the learned potential PET-MAD, 4 runs (127 to 130 atoms): 622 to 1,125 s each on 32 vCPUs (AMD EPYC).", "first relaxation of a capacitor with the learned potential PET-MAD, 18 runs (163 to 202 atoms): 17 to 33 s each on 8 vCPUs (AMD EPYC).", "r²SCAN+rVV10 relaxation of a capacitor in VASP, with steps from PET-MAD, 18 runs (163 to 202 atoms): 1,521 to 7,767 s each on 32 vCPUs (AMD EPYC, Intel Xeon).", "r²SCAN+rVV10 single point of a capacitor in VASP, with Bader charges by critic2, 3 runs (199 to 202 atoms): 1,299 to 2,221 s each on 32 vCPUs (AMD EPYC, Intel Xeon).", "PBEsol, LDA, RPBE single points of a capacitor in VASP, 3 runs (199 to 202 atoms): 1,780 to 2,241 s each on 32 vCPUs (AMD EPYC).", "PBEsol single point of a capacitor in VASP, 3 runs (199 to 202 atoms): 1,332 to 2,065 s each on 32 vCPUs (AMD EPYC, Intel Xeon).", "r²SCAN+rVV10 single point of a capacitor with spin in VASP, 3 runs (199 to 202 atoms): 3,261 to 5,200 s each on 32 vCPUs (AMD EPYC, Intel Xeon).", "single points of a capacitor in VASP, with no result, 2 runs: 1,821 to 2,567 s each on 32 vCPUs (AMD EPYC, Intel Xeon).", "r²SCAN+rVV10 band edges and Berry phase of a crystal that repeats the film's middle in VASP, 3 runs (12 atoms): 80 to 99 s each on 32 vCPUs (AMD EPYC, Intel Xeon).", "TASK single point of a capacitor in VASP (199 atoms): 3,344 s on 32 vCPUs (AMD EPYC)."]}